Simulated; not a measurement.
{"formula": "Rb2MnSnTe4", "space_group": "Fddd", "property": "orbital make-up of the electronic states", "method": {"name": "r²SCAN+rVV10, with Löwdin's projections of the states", "program": "our DFT code", "known_error": "In our tests on 61 crystals, our DFT code and VASP agreed within 0.05 eV on a centre and 1 point on a share nine times in ten, but another choice of orbitals often changes a share by 10 to 60% of itself, and typically moves a centre by 0.1 eV, or by 0.3 for an early metal's d and 0.7 for a metal's p."}, "notes": ["Our DFT code projects the states on free atoms' orbitals, made orthogonal by Löwdin's method, and our own script averages over energy, so counts and shares are approximate.", "A shell's centre is the mean energy of the middle 80% of its filled states, over all its element's atoms, and its marks are the means around their 10% and 90% points. Its count includes its share of the bonds, so a formally empty shell has one too.", "Energies are from the valence-band top, and states are counted down to −12 eV, or −17 for Rb 4p, Sn 5s, Sn 5p, Te 5s and Te 5p. A shell may have gaps between its marks, so its centre is a mean and needn't be a level. Weight in a distant band can pull a mark far out, and the centre too.", "The shares of the highest filled and the lowest empty state are means over any states that are degenerate with them. Those within 0.3 eV can differ, since a flatter band nearby can outweigh that state.", "The rest of the states lies in shells that aren't named, such as most elements' outer s, or in no orbital, as between the atoms. Most metals' empty p shells aren't projected on, so their neighbours' counts and shares take in part of that weight.", "These states are calculated without spin–orbit coupling, which would split Rb 4p, Sn 5p and Te 5p.", "The remaining notes are on the crystal's structure and ground state.", "Without a U, the gap in r²SCAN+rVV10 of a compound with moments on an open d shell can be several times too narrow.", "With spin–orbit coupling a gap in r²SCAN+rVV10 is usually too narrow, so it needn't be nearer the real one than the gap without.", "r²SCAN+rVV10 can choose the wrong magnetic order, or give one to a crystal that really has none."], "caution": "The crystal's structure or ground state is in some doubt; see the notes after the results.", "values": {"filled_shells": {"Rb 4p": {"electrons_per_atom": 6.0, "centre_eV": -11.27, "lower_mark_eV": -11.4, "upper_mark_eV": -11.0}, "Mn 3d": {"electrons_per_atom": 5.4, "centre_eV": -2.9, "lower_mark_eV": -3.5, "upper_mark_eV": -1.0}, "Sn 5s": {"electrons_per_atom": 1.4, "centre_eV": -7.85, "lower_mark_eV": -11.7, "upper_mark_eV": -5.4}, "Sn 5p": {"electrons_per_atom": 2.4, "centre_eV": null, "lower_mark_eV": null, "upper_mark_eV": -1.6}, "Te 5s": {"electrons_per_atom": 1.8, "centre_eV": -10.37, "lower_mark_eV": -11.5, "upper_mark_eV": -6.7}, "Te 5p": {"electrons_per_atom": 4.7, "centre_eV": -1.75, "lower_mark_eV": -3.9, "upper_mark_eV": -0.4}}, "shares_within_0.3_eV_of_the_valence_band_top_percent": {"Te 5p": 86, "Mn 3d": 9, "Sn 5p": 2, "Te 5s": 1, "the rest": 3}, "shares_within_0.3_eV_of_the_conduction_band_bottom_percent": {"Te 5p": 56, "Sn 5s": 29, "Mn 3d": 3, "Te 5s": 3, "Sn 5p": 2, "the rest": 7}, "shares_of_the_highest_filled_state_percent": {"Te 5p": 86, "Mn 3d": 9, "Sn 5p": 2, "Te 5s": 1, "the rest": 3}, "shares_of_the_lowest_empty_state_percent": {"Te 5p": 58, "Sn 5s": 32, "Te 5s": 4, "Mn 3d": 1, "the rest": 5}}, "structure": {"origin_choice": 2, "cell": {"a": 6.675, "b": 14.839, "c": 25.094}, "sites": [["Rb", "16g", 0.125, 0.125, 0.4396], ["Mn", "8a", 0.125, 0.125, 0.125], ["Sn", "8b", 0.125, 0.125, 0.625], ["Te", "32h", 0.1275, 0.2716, 0.3121]], "relaxed_in": "r²SCAN+rVV10", "starting_structure": "a calculated one, made by putting other elements into a structure from the Materials Project or the Crystallography Open Database and relaxing it with the learned potential PET-OMat"}, "ground_state": {"method": "r²SCAN+rVV10", "program": "our DFT code", "energy_above_hull_meV_per_atom": 27, "magnetic_order": "antiferromagnetic"}, "notes_on_the_results": {"notes": ["Part of Sn 5p lies far down, among the s bands, which pull its lower mark down to −10.5 eV, and can pull its centre too, which comes out at −4.31 eV, so neither is given as a value.", "The highest energy at which Rb 4p holds most of the states is −10.98 eV, and the next band begins 0.30 eV above that.", "The remaining notes are on the crystal's structure and ground state.", "The ground state's band edges weren't searched for again with spin–orbit coupling, so its gap with that may be too wide."]}, "run_times": {"this_property": ["Our DFT code, r²SCAN+rVV10 single point with density of states (32 atoms, 36 k-points, 175-point k-mesh for the density of states, spin-polarised): 13 min on 16 vCPUs (Intel Xeon)."]}}